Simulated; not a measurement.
{"formula": "Pd12Ag3Sb", "space_group": "P4/mmm", "property": "Bader charges", "method": {"name": "r²SCAN, with Bader's analysis of the density", "program": "our DFT code", "known_error": "In our tests on over 100 crystals, our DFT code's and VASP's mean charges of an element differed by 0.01 e in the median, and by about 0.3 e at most, in perchlorates, where our DFT code's match a calculation with all the electrons."}, "notes": ["Sites are numbered by element in the order of the structure's list, and are given only where an element's atoms differ by 0.05 e or more.", "A Bader charge is not an oxidation state: in a salt it's usually smaller, and in an alloy it also counts how the atoms share the space.", "Our own script averages the atoms' charges, and gives any maximum of the density on a bond between two like atoms of a non-metal or metalloid to those atoms.", "Electrons between the atoms, as in an electride, count as an atom's unless the density has a maximum there.", "The values leave out spin–orbit coupling."], "caution": "The crystal's structure or ground state is in some doubt; see the notes after the results.", "values": {"mean_charges_e": {"Pd": -0.1, "Ag": 0.16, "Sb": 0.72}, "charges_of_unlike_sites_e": {"Pd1": -0.05, "Pd2": -0.2, "Pd3": -0.07, "Pd4": -0.06, "Pd5": -0.14}, "mean_basin_volumes_Å3": {"Pd": 15.7, "Ag": 15.0, "Sb": 16.4}}, "structure": {"cell": {"a": 4, "c": 15.633}, "sites": [["Pd", "1a", 0, 0, 0], ["Pd", "1b", 0, 0, 0.5], ["Pd", "2g", 0, 0, 0.2484], ["Pd", "4i", 0, 0.5, 0.124], ["Pd", "4i", 0, 0.5, 0.3752], ["Ag", "1c", 0.5, 0.5, 0], ["Ag", "2h", 0.5, 0.5, 0.2486], ["Sb", "1d", 0.5, 0.5, 0.5]], "relaxed_in": "r²SCAN", "starting_structure": "a calculated one from the Alexandria database"}, "ground_state": {"method": "r²SCAN", "program": "our DFT code", "energy_above_hull_meV_per_atom": 27, "magnetic_order": "ferromagnetic", "kind_of_order_is_decided_in_this_method": false}, "notes_on_the_results": {"notes": ["The remaining notes are on the crystal's structure and ground state.", "The magnetic order is undecided, since the lowest states are too close to rank with confidence. DFT often gives a metal weak moments that the real one lacks, so this one's may not be real."]}, "run_times": {"this_property": ["Our DFT code, r²SCAN single point with Bader charges (16 atoms, 864 k-points, spin-polarised): 3.3 min on 16 vCPUs (Intel Xeon)."]}}